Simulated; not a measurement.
{"formula": "Ca2NiWO6", "space_group": "P2_1/c", "property": "surface energy and band edges", "of": {"face": "(0 0 1)", "terminations": ["Ca2O2, with 2 O at 1.56 Å beneath it as cut", "2 O, with NiW at 0.36 Å beneath it as cut"]}, "method": {"name": "r²SCAN+U (U = 2.4 eV on Ni and 3 eV on W) on a slab, with HSE06 for the band edges that are marked so", "program": "dft", "known_error": "Magnets with a gap are untested, and on ten faces of other crystals ionisation energies were on average 0.8 eV too low in r²SCAN and 0.4 eV off in HSE06, and up to 1.7 and 1.1 too low. No slab in those tests had a U."}, "notes": ["The slab was started in the crystal's magnetic order, and no other was tried at the face.", "The band edges are the crystal's own, and leave out the face's states in the gap, which either side may hold.", "The moments are sizes, for each element's outermost atoms, however deep those lie. Each is within a sphere whose radius is about 0.4 of its atom's shortest bond, so a change in that bond at the face changes the value by that alone.", "The cut breaks 20.1 Ca–O (2.35 to 2.72 Å), 3.3 Ni–O (2.06 Å) and 3.3 W–O (1.92 Å) bonds per nm², for the two new faces together.", "The slab's two sides differ, so its energy and stress are their means, and any pair of numbers is in the order of the terminations.", "With a U, the d or f electrons at a face may have several states, and no other was sought.", "The slab is bare and stoichiometric. A learned potential (PET-OMat) chose its cut and starting positions, from which r²SCAN+U relaxed it, with its middle held. A reconstruction may have been missed.", "The values leave out spin–orbit coupling.", "The remaining notes are on the crystal's structure and ground state.", "In our tests on oxides of divalent Mn or Ni, the gap in r²SCAN with a U was mostly too narrow, by up to 1.8 eV.", "r²SCAN+U can choose the wrong magnetic order, or give one to a crystal that really has none."], "values": {"mean_surface_energy_J_per_m2": 1.38, "ionisation_energy_eV": [4.81, 6.62], "electron_affinity_eV": [1.41, 3.22], "ionisation_energy_hse06_eV": [5.42, 7.27], "electron_affinity_hse06_eV": [1.14, 2.99], "filled_surface_states_above_valence_top_eV": 0.54, "mean_tensile_surface_stress_averaged_over_directions_N_per_m": 1.1, "outer_atoms_move_out_from_slab_middle_A": [{"O": 0.03, "Ca": -0.18}, {"O": -0.05}], "moment_within_spheres_of_topmost_atoms_μB": [{"Ni": 1.68}, {"Ni": 1.7}], "their_moment_within_spheres_in_the_crystal_μB": [{"Ni": 1.71}, {"Ni": 1.71}]}, "structure": {"cell": {"a": 5.388, "b": 5.553, "c": 9.351, "beta": 124.8}, "sites": [["Ca", "4e", 0.2348, 0.0535, 0.7476], ["Ni", "2a", 0, 0, 0], ["W", "2d", 0.5, 0, 0.5], ["O", "4e", 0.1682, 0.1942, 0.4559], ["O", "4e", 0.2599, 0.7156, 0.4505], ["O", "4e", 0.3497, 0.0279, 0.2591]], "relaxed_in": "r²SCAN+U (U = 2.4 eV on Ni and 3 eV on W)", "starting_structure": "a measured one from the Crystallography Open Database", "slab": {"atoms": 120, "thickness_A": 23.0, "surface_cell": {"a": 5.55, "b": 10.78, "gamma": 90.0}}}, "ground_state": {"method": "r²SCAN+U", "program": "dft", "energy_above_hull_meV_per_atom": 0, "magnetic_order": "antiferromagnetic"}, "notes_on_the_results": {"notes": ["Another cut of this face gives 1.42 J/m²."]}, "run_times": {"this_property": ["The learned potential PET-OMat, first guess at the structure, which DFT may not use (40 atoms): 10 s on 4 vCPUs (AMD EPYC).", "The learned potential PET-OMat, screening and relaxations of candidate slabs, 4 runs: from 2.1 min (at most 96 atoms, 1 face) to 9.5 min (at most 200 atoms, 9 faces) on 16 vCPUs (AMD EPYC), summing to 19 min.", "r²SCAN+U relaxation in a fixed cell, 8 runs (spin-polarised, cell with vacuum): from 2.1 min (80 atoms, 4 k-points, 9 steps) to 6.4 min (120 atoms, 6 k-points, 7 steps) on 16 vCPUs (AMD EPYC), summing to 29 min.", "r²SCAN+U single point, 16 runs (spin-polarised): from 28 s (40 atoms, 45 k-points) to 4.9 min (120 atoms, 9 k-points, cell with vacuum) on 16 vCPUs (AMD EPYC), summing to 37 min.", "r²SCAN+U single point with band energies, 6 runs (spin-polarised): from 14 s (40 atoms, 12 k-points, bands at 1 k-point) to 11 min (120 atoms, 8 k-points, bands at 18 k-points, cell with vacuum) on 16 vCPUs (AMD EPYC), summing to 41 min.", "HSE06 single point with band energies (40 atoms, 12 k-points, bands at 1 k-point, spin-polarised): 1.9 min on 16 vCPUs (AMD EPYC).", "HSE06 single point, 4 runs (80 atoms, spin-polarised, cell with vacuum): from 48 min (3 k-points) to 1.8 h (4 k-points) on 32 vCPUs (AMD EPYC), summing to 5.5 h.", "Together these used 211 vCPU-hours.", "These runs were for 4 cuts of its faces together."]}}